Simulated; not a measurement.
{"formula": "LaInGe", "space_group": "Cmcm", "property": "orbital make-up of the electronic states", "method": {"name": "r²SCAN, with Löwdin's projections of the states", "program": "our DFT code", "known_error": "In our tests on 61 crystals, our DFT code and VASP agreed within 0.05 eV on a centre and 1 point on a share nine times in ten, but another choice of orbitals often changes a share by 10 to 60% of itself, and typically moves a centre by 0.1 eV, or by 0.3 for an early metal's d and 0.7 for a metal's p."}, "notes": ["Our DFT code projects the states on free atoms' orbitals, made orthogonal by Löwdin's method, and our own script averages over energy, so counts and shares are approximate.", "A shell's centre is the mean energy of the middle 80% of its filled states, over all its element's atoms, and its marks are the means around their 10% and 90% points. Its count includes its share of the bonds, so a formally empty shell has one too.", "Energies are from the Fermi level, and states are counted down to −12 eV, or −17 for La 5d, In 5s, In 5p, Ge 4s and Ge 4p. A shell may have gaps between its marks, so its centre is a mean and needn't be a level. Weight in a distant band can pull a mark far out, and the centre too.", "Densities of states are of both spins, and are converged to about 5%, except beside narrow peaks and in dips. Those at the Fermi level are averaged over about 0.1 eV, so beside a steep edge they take in its tail.", "The rest of the states lies in shells that aren't named, such as most elements' outer s, or in no orbital, as between the atoms. Most metals' empty p shells aren't projected on, so their neighbours' counts and shares take in part of that weight.", "The d shell of La is wide enough to take in part of the neighbours' states, so its weight in the filled states and at the Fermi level can be too high.", "The f shell of La is empty in the free atom, so its count is mixed in from other states, and its weight in the filled states and at the Fermi level depends much on the projection.", "These states are calculated without spin–orbit coupling, which would split In 5p."], "values": {"filled_shells": {"La 5d": {"electrons_per_atom": 2.1, "centre_eV": -2.17, "lower_mark_eV": -7.0, "upper_mark_eV": -0.6}, "La 4f": {"electrons_per_atom": 0.2, "centre_eV": -1.36, "lower_mark_eV": -4.6, "upper_mark_eV": -0.3}, "In 5s": {"electrons_per_atom": 1.1, "centre_eV": -5.52, "lower_mark_eV": -8.8, "upper_mark_eV": -2.3}, "In 5p": {"electrons_per_atom": 1.9, "centre_eV": -2.54, "lower_mark_eV": -7.5, "upper_mark_eV": -0.8}, "Ge 4s": {"electrons_per_atom": 1.3, "centre_eV": -8.2, "lower_mark_eV": -9.1, "upper_mark_eV": -4.7}, "Ge 4p": {"electrons_per_atom": 2.8, "centre_eV": -2.03, "lower_mark_eV": -4.9, "upper_mark_eV": -0.8}}, "states_at_the_fermi_level_per_eV_per_atom": 0.3, "mean_states_per_eV_per_atom_in_ranges_from_the_fermi_level": {"−1.5 to 0 eV": 0.58, "−0.3 to 0 eV": 0.25, "0 to 0.3 eV": 0.3, "0 to 1.5 eV": 0.45}, "shares_at_the_fermi_level_percent": {"Ge 4p": 36, "La 5d": 28, "In 5p": 17, "La 4f": 10, "In 5s": 5, "the rest": 4}, "states_at_the_fermi_level_per_eV_per_atom_of_its_element": {"La 5d": 0.25, "La 4f": 0.086, "In 5s": 0.048, "In 5p": 0.15, "Ge 4s": 0.004, "Ge 4p": 0.32}}, "structure": {"cell": {"a": 4.433, "b": 12.359, "c": 6.095}, "sites": [["La", "4c", 0, 0.1514, 0.25], ["In", "4c", 0, 0.4465, 0.25], ["Ge", "4c", 0, 0.8209, 0.25]], "relaxed_in": "r²SCAN", "starting_structure": "a calculated one from the Alexandria database"}, "ground_state": {"method": "r²SCAN", "program": "our DFT code", "energy_above_hull_meV_per_atom": 20, "magnetic_order": "none"}, "notes_on_the_results": {"notes": ["Within 1.5 eV of the Fermi level the density of states, per eV and atom and averaged over about 0.1 eV, is highest (1.15) at the upper end of that range. Within 1.5 eV of the Fermi level it is lowest (0.22) at +0.50 eV."]}, "run_times": {"this_property": ["Our DFT code, r²SCAN single point with density of states (6 atoms, 486 k-points, 2,816-point k-mesh for the density of states): 37 s on 16 vCPUs (Intel Xeon)."]}}